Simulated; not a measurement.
{"formula": "RhPdGa2", "space_group": "P4/mmm", "property": "plasma frequency and Fermi velocity", "method": {"name": "r²SCAN", "program": "The DFT code and BoltzTraP2 26.3.1", "known_error": "In our tests on 28 metals, its plasma frequencies missed the measured ones by 13% in the median and were mostly too high, most of all in the magnets Fe and FeSn, at 1.7 and 2.6 times the measured."}, "notes": ["BoltzTraP2 interpolated the bands from 810 irreducible k-points. The sums over the Fermi surface are at 300 K, without spin–orbit coupling. The plasma frequency is Drude's, unscreened. All electrons are taken to have one mean free path λ, which isn't calculated. Correlations that make electrons heavier are left out."], "structure": {"cell": {"a": 4.08, "c": 3.375}, "sites": [["Rh", "1a", 0, 0, 0], ["Pd", "1c", 0.5, 0.5, 0], ["Ga", "2e", 0, 0.5, 0.5]], "relaxed_in": "r²SCAN", "starting_structure": "a calculated one from the Alexandria database"}, "values": {"plasma_frequency_eV": 6.5, "rms_fermi_velocity_1e5_m_per_s": 7.54, "resistivity_times_mean_free_path_1e-16_ohm_m2": 9.72, "lowest_plasma_frequency_eV": 5.41, "highest_plasma_frequency_eV": 8.25, "resistivity_times_mean_free_path_along_best_axis_1e-16_ohm_m2": 6.47, "resistivity_times_mean_free_path_along_worst_axis_1e-16_ohm_m2": 13.0}, "ground_state": {"method": "r²SCAN", "program": "dft", "energy_above_hull_meV_per_atom": 90, "magnetic_order": "none"}, "notes_on_the_results": {"notes": ["The plasma frequency is 5.41 eV in the ab plane and 8.25 along c, with a root mean square of 6.50. On their own k-mesh, these sums have 0.40 states per eV and atom at the Fermi level.", "The resistivity times λ is 13.0 × 10⁻¹⁶ Ω m² in the ab plane and 6.47 along c, with a harmonic mean of 9.72."]}, "run_times": {"this_property": ["r²SCAN single point with band energies, 5 runs (4 atoms, 768 k-points): from 11 s (bands at 135 k-points) to 20 s (bands at 320 k-points) on 4 vCPUs (Intel Xeon), summing to 79 s.", "BoltzTraP2, band interpolation and Boltzmann transport, 3 runs (4 atoms, 3 bands): from 8 s (135 irreducible k-points) to 11 s (810 irreducible k-points) on 4 vCPUs (AMD EPYC), summing to 28 s.", "Together these used 7.1 vCPU-minutes."]}}